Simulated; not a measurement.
{"formula": "URuSb2", "space_group": "P4/nmm", "property": "optical response and colour of a metal", "method": {"name": "r²SCAN", "program": "dft", "known_error": "In our tests on 21 metals, its reflectance near 633 nm missed the measured one by 4 percentage points in the median, but by 19 to 28 in copper, TiN and AuAl₂, and in an earlier test by 38 in VN."}, "notes": ["The spectrum is that of independent particles, without local fields or spin–orbit coupling. The free electrons' damping isn't calculated, but taken as 0.1 eV. The transitions between bands are smeared by 0.1 eV, and their lifetimes, which would smooth peaks and dips, are left out.", "A reflectance is a flat surface's at normal incidence, and the colour is that of its mirror reflection in daylight. They and ε are means over polarisations. The film is free-standing and has that mean ε, and the sunlight is AM1.5G. The sphere is far smaller than the wavelength, and a value for a range is a mean over photon energy.", "These are the figures of the magnetic order that is given, and can change much with that order. The plasma energy and colour can be far off if the moments are false. Correlation, which makes the electrons of a narrow f band heavier, is left out, so the real plasma energies are probably lower. r²SCAN misplaces the f levels of uranium, so the transitions from or to them are unreliable.", "The lowest plasmon is taken as the first energy at which ε₁ rises through zero with an ε₂ under 2, or under 5 if that zero is sharp. The strongest peak of energy loss can lie far higher. Over 8 eV ε₁ often grazes zero, so the plasmon can be many eV wide, and another zero could have counted. Its energy hasn't been tested against measurement.", "The remaining notes are on the crystal's structure and ground state.", "A partly filled 5f shell has several states in r²SCAN, and a calculation can end in one that is up to 0.1 eV per atom above the lowest, with another gap and another ranking of the magnetic orders. In our tests, r²SCAN's volumes for metals with moments on uranium ran from 4% too small to 7% too large.", "DFT can miss strong correlation in the 5f bands of uranium, so the real states at the Fermi level may be quite different.", "r²SCAN can give a metal moments that are too large, or that the real one lacks, and can choose the wrong order."], "caution": "The crystal's structure or ground state is in some doubt; see the notes after the results.", "values": {"unscreened_plasma_energy_of_free_electrons_eV": 2.98, "least_unscreened_plasma_energy_over_polarisations_eV": 1.61, "polarisation_of_plasmon_and_onset": "across c", "lowest_plasmon_eV": 15.72, "interband_onset_eV": null, "reflectance_percent": {"450 nm": 50, "550 nm": 56, "633 nm": 58, "650 nm": 57}, "permittivity_at_633_nm": {"ε1": -2.4, "ε2": 25}, "interband_ε2": {"0.5 eV": 64, "0.75 eV": 60, "1 eV": 53, "1.25 eV": 34, "1.5 eV": 27, "2 eV": 24, "3 eV": 14, "5 eV": 10}, "plasmonic_quality_−ε1/ε2_at_633_nm": 0.09, "colour_CIELAB": {"L*": 79, "a*": 2, "b*": 5, "C*": 6}, "sunlight_absorbed_by_an_opaque_piece_percent": 41, "daylight_through_a_10_nm_film_percent": 24, "width_of_hyperbolic_range_eV": 0.0, "absorption_of_a_small_sphere_in_water_um2_per_um3": {"400 to 700 nm": 15, "700 to 1350 nm": 4.6}, "mean_interband_ε2_from_800_to_2500_nm": 47}, "structure": {"origin_choice": 2, "cell": {"a": 4.405, "c": 9.441}, "sites": [["U", "2c", 0.25, 0.25, 0.2367], ["Ru", "2a", 0.75, 0.25, 0], ["Sb", "2b", 0.75, 0.25, 0.5], ["Sb", "2c", 0.25, 0.25, 0.8416]], "relaxed_in": "r²SCAN", "starting_structure": "a calculated one from the Materials Project"}, "ground_state": {"method": "r²SCAN", "program": "dft", "energy_above_hull_meV_per_atom": 0, "magnetic_order": "antiferromagnetic"}, "notes_on_the_results": {"notes": ["The DFT code found the electrons' ground state again for the spectrum, with its own PAW datasets, at the structure that an earlier build had relaxed. The spectrum's ε₁ includes, at each photon energy, the part from the empty bands above those that are summed, and from the atoms' cores where their datasets allow that.", "The free electrons' plasma energy is 2.98 eV (3.5 across c and 1.6 along c). The plasmon is given for light polarised across c, where the crystal conducts best. That polarisation's ε₁ first rises through zero at 0.51 eV, but with an ε₂ of 80 that is too damped to count as a plasmon. The lowest zero that is sharp, or has little loss, is the plasmon at 15.72 eV.", "For light polarised across c, the ε₂ of the transitions between bands is already over 1 at 0.3 eV, the lowest energy that is looked at, so no onset is given. A clear window, in which it stays under 1 just above the plasmon, is looked for only where the plasmon lies under 5 eV.", "At 633 nm, by axis, ε is −5.1 + 28i across c and 3.1 + 18i along c. Depending on the polarisation, it reflects 62% across c and 49% along c, a contrast of 13 points.", "The absorption of a small sphere of it in water has no strong, clear peak between 0.5 and 5 eV, but rises to 48 μm² per μm³ by 5 eV. The sphere's plasmon needs ε₁ near −3.5 and a small ε₂.", "From 0.90 eV to 4.11 eV, ε₁ is negative for one polarisation and positive for another, and that is the widest of several such stretches. But to count as hyperbolic it has to be larger in size than ε₂ in both, and no such range is 0.05 eV wide. Within that stretch it comes nearest at 3.52 eV, where ε is −3.0 + 8.8i across c and 4.1 + 12i along c.", "ε₁ only grazes zero at the plasmon of 15.72 eV, so a small change in ε₁ would remove that crossing. At energies just above the plasmon it stays under 0.02, and it turns negative again at 15.94 eV. Its widest positive stretch after that is from 16.26 eV to 23.96 eV.", "The remaining notes are on the crystal's structure and ground state.", "The ground state's moments on uranium are the spins alone, without the orbital moments that spin–orbit coupling brings. The real moments on uranium, and their order, may be quite different, and in many such metals they vanish."]}, "run_times": {"this_property": ["r²SCAN single point with independent-particle optics (8 atoms, 486 k-points, 87 empty bands, k·p interpolation between the k-points, spin-polarised): 80 s on 16 vCPUs (Intel Xeon)."]}}